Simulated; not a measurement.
{"material": "amorphous SiO₂/largely crystalline HfO₂ with an oxide layer of 50% Sn and 50% W, at 10.9×10¹⁴ cations/cm²", "family": "thinner and thicker dipole layers between amorphous silica and largely crystalline hafnia", "design": {"dopant": "W", "codopant": "Sn", "share": 50, "cations": 12}, "added_cations_1e14_per_cm2": {"Sn": 5.44, "W": 5.44}, "method": "Learned potentials made this structure. NEP89 quenched the two films, and PET-MAD relaxed them, and then, with every mass set to 25 u, melted the middle of the stack at 5000 K, held it at 3200 K for 4.5 ps, cooled it to 1400 K in 9 ps and then to 100 K, and relaxed it. r²SCAN at 500 eV (PAW, Γ point, dipole correction) then relaxed it for up to 12 steps, towards 0.12 eV/Å. Atoms tagged 0 stayed where the potentials put them, and those tagged 2 moved as one body. The undoped stacks' and crystalline oxides' values were calculated beforehand in the DFT code, with the same PAW files. A threshold shift is the vacuum step of a blank, which is the same stack with a layer of HfO₂, less this stack's. The blank's layer has as many cations as this one. What HSE06 adds to the blank is taken from a blank with eight. No cell was tested for whether bonds still join the silica to the hafnia.", "check_against_measurements": "At this dose the method failed its check. With La, Al and Y, mean shifts from the blank were 0.37 V off, where predicting no shift gives 0.29, though the three came out in the measured order. From the stack with no layer, which wasn't the check's zero, they were 0.20 V off. The measured values were interpolated or scaled from other doses, and the other elements and quantities are unchecked at this one. No measured shift was compared for Sn. No measured shift was compared for W.", "limits": "There is no silicon channel, gate metal or fixed charge, and the layer was put at the interface by hand. The potentials have no explicit long-range electrostatics. PET-MAD's energies favour large dipoles more than r²SCAN's do, so it probably exaggerates differences between layers. The slab's free faces can set its gap. The melt's height is fixed by an assumed volume for each oxide, which the added thickness mostly repeats.", "note": "This is one small glass. Its step scatters from glass to glass by 0.6 to 1.2 V, depending on the layer, so only the mean of many is a prediction. A state's shares are as the DFT code divides it among the atoms, and another division would give other shares.", "zero_of_the_shifts": "The blank only adds HfO₂ to HfO₂, which should shift nothing, yet its vacuum step lies 0.41 ± 0.05 V from that of the stack with no layer, for an unknown cause. So the zero of these shifts is unsure by about that much, and those from the blank were mostly more negative than the measured ones.", "threshold_shift_of_all_cells_V": {"mean": -0.424, "standard_error": 0.084, "cells": 115, "mean_from_the_stack_with_no_layer": -0.031}, "r2SCAN": {"vacuum_step_hafnia_less_silica_eV": -1.3, "slab_gap_eV": 2.839, "highest_filled_state_shares": {"O": 0.96, "Si": 0.0, "Hf": 0.03, "Sn": 0.01, "W": 0.0}, "lowest_empty_state_shares": {"O": 0.4, "Si": 0.02, "Hf": 0.0, "Sn": 0.01, "W": 0.57}, "threshold_shift_V": -0.357, "largest_force_left_eV_per_angstrom": 0.197, "dopants": {"Sn": {"effective_coordination_number": 4.9, "oxygen_bond_angstrom": 2.023, "share_of_its_oxygens_on_Si": 0.24, "share_of_its_oxygens_on_Hf": 0.48}, "W": {"effective_coordination_number": 4.68, "oxygen_bond_angstrom": 1.839, "share_of_its_oxygens_on_Si": 0.19, "share_of_its_oxygens_on_Hf": 0.44}}, "Si_O_Si_bridges": 42, "oxygens_on_one_Si": 12, "O_O_bonds": 0}, "structure_from_the_learned_potentials": {"cell_angstrom": [10.5, 10.5, 32.0], "elements": "O O O O O O O O Si O Si O O O Si O Si O O Si O Si O O Si Si Si O O O Si O O O Si O Si O O O Si O O O O O O O O Si Si Si Si O Si O O O O Si O O Si O Si O Si O O O Si Si Hf O O Hf Hf O O O O Hf O O O O O Hf O Hf O O O O Hf O O Hf O Hf O Hf O O O O O O Hf O O O O Hf Hf Hf O Hf O O Hf O O O Hf O Hf O O O Hf Hf O O Hf O Hf O O O Hf O Hf O O Sn O O O O O Sn O O W O O O O O O Sn W O Sn W W O O W O O O Sn O O O O O O Sn O O O O W", "tags": "001010101101101100101000000111100101010101101000101000101111001110101011212122221212212111121121211212122211222212112122112122122122112111121211111111111111111111111111111111111111111111", "positions_angstrom": [[5.346, 7.885, 5.67], [6.791, 5.822, 6.071], [5.732, 0.273, 10.098], [0.037, 2.566, 6.886], [5.226, 6.097, 11.448], [3.437, 4.273, 8.305], [7.633, 6.635, 12.196], [1.665, 0.792, 5.918], [2.402, 5.595, 13.454], [7.283, 2.252, 10.383], [1.586, 2.216, 6.68], [7.227, 5.155, 9.97], [0.438, 9.98, 9.991], [2.336, 8.826, 7.417], [7.198, 0.791, 9.652], [9.788, 4.521, 10.12], [7.77, 0.373, 6.519], [4.191, 5.452, 6.047], [6.825, 4.133, 12.298], [1.474, 7.513, 7.893], [5.398, 1.926, 12.178], [8.383, 5.905, 6.34], [7.542, 0.557, 8.114], [5.347, 9.317, 7.867], [9.937, 8.491, 6.13], [5.214, 8.133, 8.981], [2.143, 9.734, 6.055], [2.391, 3.952, 13.548], [2.763, 6.111, 11.933], [4.016, 7.952, 10.08], [9.9, 0.427, 10.78], [5.153, 6.782, 8.066], [8.458, 3.424, 8.206], [1.717, 3.47, 10.074], [2.932, 2.97, 9.12], [3.655, 0.09, 11.644], [5.375, 6.476, 6.469], [7.428, 5.078, 15.83], [8.534, 5.994, 7.965], [1.748, 8.805, 11.727], [9.028, 3.075, 6.708], [7.894, 1.835, 12.925], [0.386, 3.072, 12.292], [8.937, 9.77, 6.22], [9.772, 7.897, 11.023], [9.098, 7.178, 5.594], [3.725, 9.862, 5.614], [1.899, 6.135, 7.113], [8.382, 10.37, 10.356], [8.52, 4.809, 9.076], [3.981, 7.124, 11.509], [2.922, 4.879, 6.874], [5.168, 9.394, 6.238], [10.449, 7.977, 7.585], [8.446, 0.353, 13.31], [0.84, 8.941, 5.351], [6.628, 8.185, 9.808], [10.083, 1.896, 10.184], [3.491, 6.124, 14.539], [0.233, 3.307, 10.683], [6.382, 10.398, 5.805], [2.355, 1.893, 8.067], [0.688, 8.453, 10.541], [4.046, 2.252, 10.003], [6.866, 2.576, 11.957], [8.192, 1.866, 6.011], [4.662, 1.132, 10.983], [2.261, 3.598, 6.082], [1.436, 7.442, 9.51], [8.988, 4.465, 5.856], [1.409, 2.628, 13.507], [6.731, 5.527, 11.477], [3.947, 2.413, 26.224], [6.817, 0.754, 23.085], [2.658, 4.166, 26.594], [7.57, 7.246, 16.186], [1.282, 4.165, 25.124], [0.16, 9.415, 24.827], [7.939, 5.908, 24.633], [7.934, 9.41, 24.632], [5.296, 7.203, 20.081], [3.944, 9.413, 26.224], [9.293, 8.251, 22.436], [5.413, 5.914, 24.826], [5.098, 7.663, 26.645], [6.505, 4.149, 22.994], [2.686, 9.413, 24.641], [5.227, 5.609, 22.314], [0.662, 2.471, 14.922], [2.659, 2.489, 22.44], [3.794, 7.483, 17.481], [7.904, 7.662, 26.585], [3.964, 7.16, 22.765], [4.557, 9.776, 19.31], [1.281, 7.666, 25.126], [1.574, 2.762, 20.85], [2.653, 0.663, 26.595], [7.251, 0.27, 16.501], [1.467, 7.953, 23.027], [3.95, 5.913, 26.222], [5.982, 7.769, 15.227], [6.533, 4.165, 25.119], [5.247, 9.467, 22.035], [10.344, 7.666, 26.649], [5.1, 4.164, 26.646], [2.656, 7.666, 26.597], [7.099, 4.257, 18.499], [3.684, 4.442, 22.478], [9.192, 9.413, 26.216], [2.69, 5.917, 24.64], [0.162, 2.415, 24.828], [5.408, 9.415, 24.829], [2.741, 6.397, 20.507], [9.194, 2.414, 26.217], [8.666, 0.82, 19.914], [0.061, 3.982, 21.228], [5.096, 0.664, 26.648], [7.508, 9.407, 22.442], [7.902, 0.666, 26.581], [10.343, 0.664, 26.645], [3.319, 7.982, 19.364], [6.621, 6.651, 17.878], [7.905, 4.166, 26.594], [9.023, 4.219, 22.617], [6.526, 0.665, 25.116], [7.936, 2.422, 24.633], [0.335, 9.578, 21.966], [0.165, 5.916, 24.832], [10.347, 4.163, 26.647], [1.484, 0.551, 22.951], [1.279, 0.665, 25.124], [9.194, 5.912, 26.219], [7.91, 6.245, 20.66], [9.224, 2.547, 20.787], [6.528, 7.665, 25.115], [6.85, 7.381, 22.938], [8.745, 6.266, 22.594], [9.164, 0.299, 22.105], [10.199, 9.8, 19.96], [2.688, 2.411, 24.642], [2.148, 6.053, 22.355], [5.41, 2.415, 24.828], [7.786, 2.534, 22.436], [1.287, 4.141, 23.002], [7.27, 9.89, 20.478], [4.083, 7.684, 15.558], [5.152, 0.11, 16.69], [9.118, 7.412, 14.779], [0.124, 6.03, 21.797], [9.853, 0.267, 12.404], [7.842, 1.111, 18.144], [0.529, 9.609, 18.154], [2.07, 1.077, 13.273], [7.515, 9.621, 12.791], [2.693, 9.738, 13.039], [1.126, 7.534, 18.706], [9.372, 3.284, 16.904], [1.289, 6.78, 16.253], [3.985, 8.27, 12.697], [0.969, 6.342, 13.784], [0.006, 5.017, 19.438], [7.875, 8.365, 11.319], [6.517, 5.979, 19.547], [1.332, 4.414, 17.284], [5.435, 0.512, 20.693], [3.899, 0.561, 17.898], [7.64, 3.678, 16.878], [2.322, 9.211, 20.966], [9.391, 6.285, 17.34], [0.362, 7.713, 15.0], [2.498, 9.746, 18.176], [4.089, 1.37, 21.847], [6.886, 1.896, 20.741], [3.4, 9.1, 22.67], [7.838, 8.994, 17.032], [2.688, 1.652, 17.076], [3.421, 9.478, 14.727], [0.076, 9.018, 16.358], [1.078, 9.04, 13.991], [8.471, 0.325, 14.913], [0.802, 2.504, 16.87], [5.582, 4.733, 20.488], [6.674, 2.394, 16.129], [0.081, 1.081, 18.055], [4.625, 1.728, 19.005], [0.481, 5.922, 17.967]]}, "structure_after_r2SCAN": {"cell_angstrom": [10.5, 10.5, 32.0], "elements": "O O O O O O O O Si O Si O O O Si O Si O O Si O Si O O Si Si Si O O O Si O O O Si O Si O O O Si O O O O O O O O Si Si Si Si O Si O O O O Si O O Si O Si O Si O O O Si Si Hf O O Hf Hf O O O O Hf O O O O O Hf O Hf O O O O Hf O O Hf O Hf O Hf O O O O O O Hf O O O O Hf Hf Hf O Hf O O Hf O O O Hf O Hf O O O Hf Hf O O Hf O Hf O O O Hf O Hf O O Sn O O O O O Sn O O W O O O O O O Sn W O Sn W W O O W O O O Sn O O O O O O Sn O O O O W", "tags": "001010101101101100101000000111100101010101101000101000101111001110101011212122221212212111121121211212122211222212112122112122122122112111121211111111111111111111111111111111111111111111", "positions_angstrom": [[5.346, 7.885, 5.67], [6.791, 5.822, 6.071], [5.774, 0.324, 10.075], [0.037, 2.566, 6.886], [5.198, 6.053, 11.418], [3.437, 4.273, 8.305], [7.597, 6.674, 12.187], [1.665, 0.792, 5.918], [2.449, 5.517, 13.358], [7.334, 2.298, 10.355], [1.586, 2.216, 6.68], [7.234, 5.168, 9.969], [0.432, 9.929, 9.775], [2.336, 8.826, 7.417], [7.233, 0.838, 9.639], [9.788, 4.527, 10.103], [7.77, 0.373, 6.519], [4.191, 5.452, 6.047], [6.885, 4.157, 12.297], [1.474, 7.513, 7.893], [5.487, 1.954, 12.174], [8.383, 5.905, 6.34], [7.542, 0.557, 8.114], [5.347, 9.317, 7.867], [9.937, 8.491, 6.13], [5.214, 8.133, 8.981], [2.143, 9.734, 6.055], [2.454, 3.882, 13.312], [2.691, 6.115, 11.841], [4.007, 7.943, 10.052], [9.964, 0.42, 10.588], [5.153, 6.782, 8.066], [8.458, 3.424, 8.206], [1.724, 3.497, 10.056], [2.932, 2.97, 9.12], [3.816, 0.07, 11.662], [5.375, 6.476, 6.469], [7.922, 5.194, 15.578], [8.534, 5.994, 7.965], [1.766, 8.913, 11.604], [9.028, 3.075, 6.708], [8.027, 1.838, 12.834], [0.34, 3.023, 12.22], [8.937, 9.77, 6.22], [9.793, 7.918, 10.996], [9.098, 7.178, 5.594], [3.725, 9.862, 5.614], [1.899, 6.135, 7.113], [8.409, 10.389, 10.304], [8.52, 4.809, 9.076], [3.952, 7.082, 11.457], [2.922, 4.879, 6.874], [5.168, 9.394, 6.238], [10.449, 7.977, 7.585], [8.677, 0.383, 13.163], [0.84, 8.941, 5.351], [6.622, 8.2, 9.818], [10.14, 1.899, 10.017], [3.654, 5.945, 14.332], [0.232, 3.299, 10.621], [6.382, 10.398, 5.805], [2.355, 1.893, 8.067], [0.7, 8.46, 10.47], [4.036, 2.267, 10.031], [6.952, 2.604, 11.941], [8.192, 1.866, 6.011], [4.731, 1.177, 10.984], [2.261, 3.598, 6.082], [1.44, 7.394, 9.497], [8.988, 4.465, 5.856], [1.446, 2.597, 13.363], [6.723, 5.539, 11.47], [4.375, 2.68, 25.858], [7.264, 1.024, 22.711], [3.086, 4.433, 26.228], [7.538, 7.328, 15.702], [1.709, 4.432, 24.758], [0.587, 9.682, 24.462], [8.367, 6.175, 24.268], [8.361, 9.677, 24.267], [5.842, 7.331, 19.915], [4.371, 9.68, 25.859], [9.686, 8.449, 22.104], [5.84, 6.181, 24.461], [5.526, 7.93, 26.28], [6.969, 4.487, 22.607], [3.113, 9.68, 24.276], [5.65, 6.007, 21.917], [0.808, 2.502, 14.828], [3.204, 2.86, 22.078], [4.284, 7.382, 17.368], [8.331, 7.929, 26.22], [4.358, 7.5, 22.433], [5.001, 9.972, 18.966], [1.708, 7.933, 24.76], [2.076, 3.068, 20.502], [3.08, 0.93, 26.23], [7.64, 0.408, 16.221], [1.86, 8.192, 22.68], [4.377, 6.18, 25.856], [5.869, 7.642, 14.868], [6.96, 4.432, 24.753], [5.635, 9.753, 21.684], [10.772, 7.933, 26.284], [5.527, 4.431, 26.281], [3.083, 7.933, 26.232], [7.468, 4.303, 18.199], [4.16, 4.744, 22.196], [9.62, 9.68, 25.851], [3.117, 6.184, 24.275], [0.589, 2.683, 24.462], [5.836, 9.682, 24.463], [3.274, 6.532, 20.228], [9.622, 2.681, 25.852], [9.172, 1.023, 19.616], [0.516, 4.221, 20.87], [5.523, 0.932, 26.283], [7.937, 9.649, 22.091], [8.33, 0.933, 26.216], [10.77, 0.931, 26.28], [3.826, 8.129, 19.114], [7.042, 6.705, 17.571], [8.333, 4.434, 26.229], [9.524, 4.431, 22.317], [6.953, 0.932, 24.751], [8.364, 2.689, 24.268], [0.754, 9.749, 21.634], [0.592, 6.183, 24.467], [10.774, 4.43, 26.282], [1.997, 0.71, 22.579], [1.706, 0.932, 24.758], [9.621, 6.179, 25.854], [8.366, 6.258, 20.328], [9.686, 2.792, 20.446], [6.956, 7.932, 24.75], [7.25, 7.61, 22.554], [9.169, 6.461, 22.251], [9.626, 0.498, 21.762], [10.603, 9.907, 19.659], [3.115, 2.678, 24.276], [2.57, 6.306, 22.043], [5.837, 2.682, 24.463], [8.191, 2.842, 22.069], [1.732, 4.401, 22.654], [7.721, 10.117, 20.14], [3.994, 7.562, 15.408], [5.526, 0.317, 16.256], [9.228, 7.587, 14.532], [0.56, 6.264, 21.413], [10.017, 0.278, 12.203], [8.369, 1.188, 17.822], [1.037, 9.729, 17.918], [2.085, 1.063, 13.135], [7.675, 9.652, 12.779], [2.749, 9.744, 12.956], [1.644, 7.714, 18.505], [9.879, 3.516, 16.858], [2.004, 7.217, 16.025], [3.939, 8.211, 12.647], [1.037, 6.226, 13.882], [0.484, 5.214, 19.022], [7.904, 8.382, 11.296], [6.949, 6.029, 19.23], [1.994, 4.588, 16.951], [5.902, 0.758, 20.315], [4.344, 0.719, 17.524], [8.13, 3.787, 16.615], [2.723, 9.409, 20.577], [10.205, 6.412, 16.706], [0.466, 7.737, 14.946], [3.003, 9.811, 17.703], [4.552, 1.676, 21.429], [7.373, 2.123, 20.366], [3.774, 9.458, 22.297], [7.796, 9.03, 16.578], [3.12, 1.836, 16.768], [3.449, 9.487, 14.633], [0.179, 9.05, 16.304], [1.111, 8.994, 13.872], [8.944, 0.388, 14.732], [1.256, 2.687, 16.71], [5.939, 4.858, 20.148], [7.215, 2.515, 15.786], [0.629, 1.228, 17.916], [5.142, 1.883, 18.595], [1.161, 6.1, 17.637]]}, "run_times": ["melt and quench of 2 cells with the learned potential PET-MAD, 64 runs (186 atoms): 2,515 to 9,291 s each on 4 vCPUs (AMD EPYC, Intel Xeon).", "r²SCAN relaxation, 127 runs (186 atoms): 167 to 864 s each on 16 vCPUs (AMD EPYC, Intel Xeon).", "HSE06 single point, 4 runs (186 atoms): 613 to 890 s each on 16 vCPUs (AMD EPYC)."]}